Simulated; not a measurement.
{"fragment": "Ti(CH3CH(CH3)OH)(CH3CH(CH3)O)2N", "formula": "TiC9H22NO3", "face": "TiN(100)", "about": "Part of a network of reactions for the thermal atomic layer deposition of TiN on itself. The slab was cut from the crystal at rev-vdW-DF2's lattice (a = 4.230 Å), and is 6.4 Å thick, with its lowest 50% of atoms held and N and Ti outermost. In rev-vdW-DF2 it had the lowest surface energy of 6 endings with the film's own formula, of 6 low-index faces that aren't polar, each in its smallest cell. In rev-vdW-DF2's tests of this slab with Cl, CO and an adatom, a finer k-mesh than the energies' moved an energy of adsorption by up to 0.03 eV (1.4%), a wider cell (where the site was the same) by 0.010 eV (0.5%), and more held layers by 0.12 eV (6.2%), where the percentages are of those energies' mean size. Its low work function can bring the program's warning of density in the vacuum, but 7.5 Å more vacuum moved the energies of NH₃, NH₂ and Br by under 0.001 eV (0.1% of their binding). Vibrations are taken on a rigid slab, so by the reduced mass the stretch of a bond to one of its N, other than H's, can be a quarter or more too low.", "method": "Plane-wave PAW DFT. rev-vdW-DF2 made the structures and vibrations, from starts that learned potentials proposed, and r²SCAN+rVV10, optB88-vdW and RPBE are single points on those structures. optB88-vdW is close kin to rev-vdW-DF2, so their agreement shows little, and RPBE has no dispersion, so it binds large fragments too weakly. A star marks what is adsorbed. Each fragment is alone in its cell on a clean face, where a film that grows is crowded and rough. Energies are electronic, with no zero-point energy unless they say so. The slab is Ti60N60, with its lowest 60 atoms held, in a cell of 1.34 nm² by 25 Å, with a dipole correction. Its k-mesh is 2×2 shifted for structures and 2×2 shifted for energies, which are extrapolated from a Gaussian smearing of 0.2 eV. Each energy had a search for lower electronic states. rev-vdW-DF2's also tested for a magnet, and the other methods have spin only where it found one. Free molecules and solids were relaxed in rev-vdW-DF2 too, in cells and meshes of their own, and each method has one cutoff for them and the slab. Atoms count as bonded within 1.22 times the sum of their covalent radii plus 0.1 Å, and hollows of different stacking aren't told apart. Wavenumbers are with the slab held still, so by the reduced mass the stretch of a bond to one of its atoms is too low, by up to about half where that atom is much the lighter.", "search": "The learned potential PET-MAD relaxed 112 starts, which were made by docking it at random sites. It then tried 96 changes to the lowest. Another learned potential relaxed 144 more starts. DFT relaxed 4 of the proposed structures.", "known_errors": ["Against 9 binding energies of H, O and small molecules on Ru, Rh and Ir, derived from measurements, the mean absolute error was 0.33 eV (29% of the mean size) in rev-vdW-DF2, 0.49 (43%) in r²SCAN+rVV10, 0.33 (29%) in optB88-vdW and 0.29 (25%) in RPBE. In rev-vdW-DF2, all of them were too strong. RPBE's error is mostly that of NH₃ and two alkanes, which it binds too weakly or not at all. In rev-vdW-DF2, 7 differences between them of over 0.2 eV (0.61 on average) were 25% off, and 100% had the right sign. So rev-vdW-DF2 missed our pass mark (0.2 eV and 25%, with differences under 50% off and 85% right in sign). Trends between faces are barely tested. No measured case had a halogen, a precursor or a large ligand, or was on Mo or a compound.", "In all 26 whole reactions that were checked against tabulated enthalpies (of metal halides, carbonyls and RuO₄), all four methods put the way from the gaseous precursor to the film too far uphill, by a mean 1.6 to 1.9 eV a molecule (47% to 57% of the mean size). Their spread doesn't show this error, and how it's shared among the steps is unknown.", "A random 75 early fragments were searched again, about three times as hard and from another seed. In rev-vdW-DF2 that found a state over 0.1 eV lower (3% of a mean formation energy) in 6 of them, by at most 0.8 eV. The larger ones among them had had about 50 to 65 starts on PET-MAD, where later ones have 112."], "first_starts_that_became_something_else_on_PET-MAD": {"Ti(CH3CH(CH3)O)3(NH)*": 6, "Ti(CH3CH(CH3)O)2N* + CH3CH(CH3)OH*": 5}, "formation_energy_eV": {"reaction": "Ti(solid) + 9 CH4(g) + 3 H2O(g) + NH3(g) → Ti(CH3CH(CH3)OH)(CH3CH(CH3)O)2N* + 11.5 H2(g)", "rev-vdW-DF2": 1.0, "r²SCAN+rVV10": 1.1, "optB88-vdW": 0.26, "RPBE": 5.63, "range": "5.37 eV, 269% of their mean size (0.84 eV without RPBE)", "signs": "agree"}, "in_rev-vdW-DF2": {"bonded": "Ti to 1 N and 4 Ti; O to 1 Ti (×3); N to 1 Ti", "bonds_to_the_slab_Å": {"Ti1–N(s)": [1.95], "Ti1–Ti(s)": [2.73, 2.94, 3.01, 3.22], "O12–Ti(s)": [2.36], "O24–Ti(s)": [2.18], "O35–Ti(s)": [2.15], "N36–Ti(s)": [1.87]}, "own_bonds_Å": {"C2–C6": 1.51, "C6–C8": 1.52, "Ti1–O12": 2.44, "C6–O12": 1.47, "C14–C18": 1.53, "C18–C20": 1.52, "Ti1–O24": 2.06, "C18–O24": 1.43, "C25–C29": 1.53, "C29–C31": 1.53, "Ti1–O35": 2.0, "C29–O35": 1.43, "Ti1–N36": 1.75}, "bader_charge_e": -0.81, "bader_charges_e": {"Ti1": 1.84, "C2": 0.03, "C6": 0.43, "C8": 0.02, "O12": -1.15, "C14": -0.0, "C18": 0.52, "C20": 0.02, "O24": -1.19, "C25": 0.02, "C29": 0.53, "C31": -0.0, "O35": -1.17, "N36": -1.2}, "work_function_eV": {"clean": 3.18, "with_it": 2.75}, "d_band_centre_of_the_bonded_atoms_when_clean_eV": 0.79, "largest_move_of_a_slab_atom_Å": 0.35, "wavenumbers_cm-1": "42 53 58 58 65 78 84 95 107 129 142 157 167 177 184 194 203 218 223 228 244 256 265 274 281 284 337 350 370 395 404 461 482 489 496 510 526 582 634 785 797 816 819 887 890 896 907 908 915 925 930 937 1094 1097 1099 1103 1111 1113 1143 1146 1154 1266 1286 1294 1302 1306 1309 1327 1331 1345 1348 1349 1367 1377 1417 1420 1422 1427 1433 1433 1436 1439 1444 1450 1459 1464 2800 2824 2913 2915 2919 2927 2932 2934 2938 2985 2987 2995 2998 2999 3000 3003 3005 3008 3011 3014 3023 3281", "poses_and_their_eV_above_it_on_the_structures_mesh": [["Ti to 1 N and 4 Ti; O to 1 Ti (×3); N to 1 Ti", 0.0], ["Ti to 1 N and 4 Ti; O to 1 Ti (×2); N to 1 Ti", 0.29]], "structure_Å": "Ti1 0.00 0.00 2.00; C2 2.29 -3.09 3.39; H3 2.95 -3.82 3.87; H4 1.43 -2.88 4.04; H5 1.90 -3.52 2.46; C6 3.07 -1.81 3.11; H7 3.97 -2.05 2.51; C8 3.45 -1.05 4.36; H9 4.00 -0.13 4.12; H10 4.10 -1.67 4.99; H11 2.55 -0.78 4.95; O12 2.22 -0.97 2.25; H13 2.53 -0.02 2.29; C14 0.63 2.23 4.35; H15 0.59 3.08 5.05; H16 -0.40 1.93 4.12; H17 1.16 1.40 4.85; C18 1.36 2.62 3.07; H19 0.79 3.44 2.58; C20 2.78 3.10 3.35; H21 3.29 3.37 2.41; H22 2.77 3.98 4.00; H23 3.35 2.30 3.85; O24 1.39 1.51 2.16; C25 -1.60 -3.79 3.32; H26 -2.44 -4.17 3.94; H27 -1.59 -4.37 2.38; H28 -0.66 -3.98 3.86; C29 -1.77 -2.31 3.03; H30 -2.75 -2.14 2.53; C31 -1.76 -1.49 4.32; H32 -0.79 -1.60 4.83; H33 -2.55 -1.83 5.01; H34 -1.93 -0.42 4.10; O35 -0.74 -1.86 2.15; N36 -1.47 0.95 2.01; Ti(s) -1.71 1.08 0.16; Ti(s) 1.36 1.78 -0.01; Ti(s) -0.89 -1.97 0.00; Ti(s) 2.12 -1.22 -0.09; N(s) 0.22 -0.08 0.07"}, "run_times": ["a search for a fragment's poses with the learned potential PET-MAD (156 atoms): 2,093 s on 16 vCPUs (AMD EPYC).", "relaxations with a learned potential, and not DFT (156 atoms): 47 s on one shared H100.", "rev-vdW-DF2 relaxation of a slab, 5 runs (120 to 156 atoms): 53 to 1,809 s each on 16 vCPUs (AMD EPYC, Intel Xeon).", "rev-vdW-DF2 single point on a slab, with a search for lower electronic states, 3 runs (120 to 156 atoms): 85 to 949 s each on 16 vCPUs (AMD EPYC, Intel Xeon).", "r²SCAN+rVV10 single point on a slab, with a search for lower electronic states, 2 runs (120 to 156 atoms): 297 to 372 s each on 16 vCPUs (Intel Xeon).", "optB88-vdW single point on a slab, with a search for lower electronic states, 2 runs (120 to 156 atoms): 63 to 67 s each on 16 vCPUs (AMD EPYC, Intel Xeon).", "RPBE single point on a slab, with a search for lower electronic states, 2 runs (120 to 156 atoms): 45 to 180 s each on 16 vCPUs (Intel Xeon).", "rev-vdW-DF2 force constants of an adsorbate by finite differences in the DFT code, 6 runs (156 atoms): 864 to 2,724 s each on 16 vCPUs (AMD EPYC, Intel Xeon)."]}